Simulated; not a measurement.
{"formula": "Ca2Au6Ge", "space_group": "Fm-3m", "property": "plasma frequency and Fermi velocity", "method": {"name": "r²SCAN", "program": "The DFT code and BoltzTraP2 26.3.1", "known_error": "In our tests on 28 metals, its plasma frequencies missed the measured ones by 13% in the median and were mostly too high, most of all in the magnets Fe and FeSn, at 1.7 and 2.6 times the measured."}, "notes": ["BoltzTraP2 interpolated the bands from 624 irreducible k-points. The sums over the Fermi surface are at 300 K, without spin–orbit coupling. The plasma frequency is Drude's, unscreened. All electrons are taken to have one mean free path λ, which isn't calculated. Correlations that make electrons heavier are left out."], "caution": "The crystal's structure or ground state is in some doubt; see the notes after the results.", "values": {"plasma_frequency_eV": 6.36, "rms_fermi_velocity_1e5_m_per_s": 10.1, "resistivity_times_mean_free_path_1e-16_ohm_m2": 12.9}, "structure": {"cell": {"a": 9.122}, "sites": [["Ca", "8c", 0.25, 0.25, 0.25], ["Au", "24e", 0.2766, 0, 0], ["Ge", "4a", 0, 0, 0]], "relaxed_in": "r²SCAN", "starting_structure": "a calculated one from the Alexandria database"}, "ground_state": {"method": "r²SCAN", "program": "dft", "energy_above_hull_meV_per_atom": 89, "magnetic_order": "none"}, "notes_on_the_results": {"notes": ["On their own k-mesh, these sums have 0.32 states per eV and atom at the Fermi level.", "The remaining notes are on the crystal's structure and ground state.", "Another structure of this formula, one from Alexandria in space group P-3m1, lies 57 meV per atom below the crystal."]}, "run_times": {"this_property": ["r²SCAN single point with band energies, 3 runs (9 atoms, 6×6×6 k-mesh): from 19 s (bands at 20 k-points) to 23 s (bands at 104 k-points) on 4 vCPUs (Intel Xeon), summing to 62 s.", "r²SCAN single point with band energies, 6 runs (9 atoms, 6×6×6 k-mesh): from 14 s (bands at 256 k-points) to 26 s (bands at 320 k-points) on 16 vCPUs (Intel Xeon), summing to 1.9 min.", "BoltzTraP2, band interpolation and Boltzmann transport, 5 runs (9 atoms, 6 bands): from 9 s (47 irreducible k-points) to 15 s (624 irreducible k-points) on 4 vCPUs (AMD EPYC), summing to 58 s.", "Together these used 38 vCPU-minutes."]}}